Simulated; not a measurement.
{"material": "amorphous Mg₀.₅Ta₀.₅O₁.₀₇N₀.₄₆ on GaN", "family": "amorphous insulators on GaN and silicon carbide", "design": {"channel": "GaN", "host": "Ta", "guest": "Mg", "share": 0.5, "nitrogen": 0.3}, "what": "one periodic stack of amorphous Mg₀.₅Ta₀.₅O₁.₀₇N₀.₄₆ and GaN(0001), with two interfaces", "formula": "Ga120Mg24Ta24H18N144O57", "method": "Quenched from the melt with the learned potential PET-MAD, and partly relaxed in r²SCAN with the channel's inner planes held. The barriers use this stack's line-up, HSE06 edges for the channel, and dielectric-dependent PBE0 edges for the vibrating glass. The channel is two mirrored halves, whose backs are capped with hydrogen and face each other across a gap.", "check_against_measurements": {"summary": "Barriers for holes were compared with 18 photoemission values from three groups, mostly of simple oxides on GaN. A change of insulator within one group's values was 0.63 eV off, against 1.03 eV for predicting no change, but among the metal oxides alone it was hardly better than predicting no change. Barriers for electrons failed the same check (1.6 eV off, no better than no change), and oxynitrides, the interface's own dipole and the other properties are unchecked.", "properties": {"barrier for holes": {"bar": "missed, with an error in a change of 0.63 eV, where 0.5 was allowed and predicting no change gives 1.03", "least_change_taken_as_resolved": "0.65 eV"}}, "failed": {"barrier for electrons": "an error in a change of 1.63 eV, against a bar of 0.50 and 1.60 for predicting no change"}}, "known_limit": "Against 12 measured cases on GaN and SiC, ten of this method's conduction edges were within about 0.8 eV, as often high as low. MgO's was about 3 eV too low, and that of an oxide of Al and Ti 1.5 eV too high. So a change in the barrier for electrons between insulators was no better than predicting none.", "caveats": ["By our own rule, a cell is partly crystallised if its cations' strongest Bragg peak is over half a perfect crystal's. Glassy ones have 0.15 to 0.4 of it, and some lie between.", "The hybrid's gaps of these glasses can miss those of real films by about 2 eV either way. Silica's is 9.9 eV against a measured 8.9 (Afanas'ev and Stesmans, 2000), and MgO's barriers on GaN are 2.3 eV for holes and 0.1 for electrons, against a measured 1.2 and 2.8 (Supardan and colleagues, 2019)."], "why_null": "On GaN, this method put the conduction edge about 3 eV too low for MgO, and 1.5 eV too high for an oxide of Al and Ti, so it gives no barrier for electrons for insulators like those.", "against_photoemission": "This very pair wasn't compared. In the check's MgO on GaN, the insulator's conduction edge over the channel's valence edge is 2.91 eV below one group's measured value, and the barrier for holes is 1.12 eV above one group's measured value. In the check's Ta₂O₅ on GaN, the insulator's conduction edge over the channel's valence edge is 0.78 eV above one group's measured value, and the barrier for holes is 0.44 eV above one group's measured value. Nitrogen moves the valence edge, and this design may miss by another amount.", "quench_ps": 13.8, "partly_crystallised": false, "strongest_bragg_peak_of_the_cations": 0.244, "barriers_ev": {"electrons": null, "holes": 0.052}, "r2scan_gap_at_one_k_point_ev": 1.813, "largest_force_left_ev_angstrom": 0.194, "structure_from_learned_potential": {"lattice_angstrom": [[9.567, 5.524, 0.0], [-9.567, 5.524, 0.0], [0.0, 0.0, 46.584]], "sites_fractional": [["Ga", 0.9993, 0.5035, 0.6024], ["Ga", 0.1617, 0.8314, 0.6003], ["Ga", 0.9983, 0.9989, 0.6038], ["Ga", 0.1648, 0.3337, 0.6023], ["Ga", 0.3312, 0.6703, 0.6009], ["Ga", 0.3326, 0.1632, 0.6042], ["Ga", 0.4998, 0.5001, 0.5945], ["Ga", 0.6604, 0.8334, 0.6044], ["Ga", 0.5026, 0.0066, 0.6017], ["Ga", 0.6711, 0.3387, 0.5989], ["Ga", 0.8353, 0.6703, 0.6054], ["Ga", 0.8323, 0.1673, 0.6014], ["N", 0.1655, 0.6664, 0.5872], ["N", 0.3327, 0.0005, 0.5881], ["N", 0.167, 0.1662, 0.5902], ["N", 0.3327, 0.5016, 0.5886], ["N", 0.5001, 0.8372, 0.5883], ["N", 0.4954, 0.3306, 0.5879], ["N", 0.6672, 0.6685, 0.5895], ["N", 0.8308, 0.9977, 0.5895], ["N", 0.6682, 0.1699, 0.5873], ["N", 0.8347, 0.508, 0.588], ["N", 0.9955, 0.8339, 0.5881], ["N", 0.9993, 0.3344, 0.5879], ["Ga", 0.166, 0.6664, 0.546], ["Ga", 0.3334, 0.0, 0.5465], ["Ga", 0.1665, 0.1659, 0.5474], ["Ga", 0.3312, 0.5, 0.5457], ["Ga", 0.5007, 0.8343, 0.5466], ["Ga", 0.4986, 0.3307, 0.5455], ["Ga", 0.6699, 0.6695, 0.5464], ["Ga", 0.8335, 0.9997, 0.5472], ["Ga", 0.6671, 0.1663, 0.5458], ["Ga", 0.8349, 0.5026, 0.5465], ["Ga", 0.999, 0.8334, 0.5466], ["Ga", 0.9995, 0.3336, 0.5465], ["N", 0.0, 0.5, 0.5328], ["N", 0.1667, 0.8333, 0.5328], ["N", 0.0, 0.0, 0.5328], ["N", 0.1667, 0.3333, 0.5328], ["N", 0.3333, 0.6667, 0.5328], ["N", 0.3333, 0.1667, 0.5328], ["N", 0.5, 0.5, 0.5328], ["N", 0.6667, 0.8333, 0.5328], ["N", 0.5, 0.0, 0.5328], ["N", 0.6667, 0.3333, 0.5328], ["N", 0.8333, 0.6667, 0.5328], ["N", 0.8333, 0.1667, 0.5328], ["Ga", 0.0, 0.5, 0.4908], ["Ga", 0.1667, 0.8333, 0.4908], ["Ga", 0.0, 0.0, 0.4908], ["Ga", 0.1667, 0.3333, 0.4908], ["Ga", 0.3333, 0.6667, 0.4908], ["Ga", 0.3333, 0.1667, 0.4908], ["Ga", 0.5, 0.5, 0.4908], ["Ga", 0.6667, 0.8333, 0.4908], ["Ga", 0.5, 0.0, 0.4908], ["Ga", 0.6667, 0.3333, 0.4908], ["Ga", 0.8333, 0.6667, 0.4908], ["Ga", 0.8333, 0.1667, 0.4908], ["N", 0.1667, 0.6667, 0.4771], ["N", 0.3333, 1.0, 0.4771], ["N", 0.1667, 0.1667, 0.4771], ["N", 0.3333, 0.5, 0.4771], ["N", 0.5, 0.8333, 0.4771], ["N", 0.5, 0.3333, 0.4771], ["N", 0.6667, 0.6667, 0.4771], ["N", 0.8333, 1.0, 0.4771], ["N", 0.6667, 0.1667, 0.4771], ["N", 0.8333, 0.5, 0.4771], ["N", 0.0, 0.8333, 0.4771], ["N", 1.0, 0.3333, 0.4771], ["Ga", 0.1667, 0.6667, 0.435], ["Ga", 0.3333, 1.0, 0.435], ["Ga", 0.1667, 0.1667, 0.435], ["Ga", 0.3333, 0.5, 0.435], ["Ga", 0.5, 0.8333, 0.435], ["Ga", 0.5, 0.3333, 0.435], ["Ga", 0.6667, 0.6667, 0.435], ["Ga", 0.8333, 1.0, 0.435], ["Ga", 0.6667, 0.1667, 0.435], ["Ga", 0.8333, 0.5, 0.435], ["Ga", 0.0, 0.8333, 0.435], ["Ga", 1.0, 0.3333, 0.435], ["N", 0.0, 0.5, 0.4213], ["N", 0.1667, 0.8333, 0.4213], ["N", 0.0, 0.0, 0.4213], ["N", 0.1667, 0.3333, 0.4213], ["N", 0.3333, 0.6667, 0.4213], ["N", 0.3333, 0.1667, 0.4213], ["N", 0.5, 0.5, 0.4213], ["N", 0.6667, 0.8333, 0.4213], ["N", 0.5, 0.0, 0.4213], ["N", 0.6667, 0.3333, 0.4213], ["N", 0.8333, 0.6667, 0.4213], ["N", 0.8333, 0.1667, 0.4213], ["Ga", 0.0, 0.5, 0.3793], ["Ga", 0.1667, 0.8333, 0.3793], ["Ga", 0.0, 0.0, 0.3793], ["Ga", 0.1667, 0.3333, 0.3793], ["Ga", 0.3333, 0.6667, 0.3793], ["Ga", 0.3333, 0.1667, 0.3793], ["Ga", 0.5, 0.5, 0.3793], ["Ga", 0.6667, 0.8333, 0.3793], ["Ga", 0.5, 0.0, 0.3793], ["Ga", 0.6667, 0.3333, 0.3793], ["Ga", 0.8333, 0.6667, 0.3793], ["Ga", 0.8333, 0.1667, 0.3793], ["N", 0.1667, 0.6667, 0.3655], ["N", 0.3333, 1.0, 0.3655], ["N", 0.1667, 0.1667, 0.3655], ["N", 0.3333, 0.5, 0.3655], ["N", 0.5, 0.8333, 0.3655], ["N", 0.5, 0.3333, 0.3655], ["N", 0.6667, 0.6667, 0.3655], ["N", 0.8333, 1.0, 0.3655], ["N", 0.6667, 0.1667, 0.3655], ["N", 0.8333, 0.5, 0.3655], ["N", 0.0, 0.8333, 0.3655], ["N", 1.0, 0.3333, 0.3655], ["H", 0.3333, 1.0, 0.3437], ["H", 0.1667, 0.1667, 0.3437], ["H", 0.3333, 0.5, 0.3437], ["H", 0.5, 0.8333, 0.3437], ["H", 0.6667, 0.6667, 0.3437], ["H", 0.6667, 0.1667, 0.3437], ["H", 0.8333, 0.5, 0.3437], ["H", 0.0, 0.8333, 0.3437], ["H", 1.0, 0.3333, 0.3437], ["Ga", 0.0039, 0.5049, 0.9979], ["Ga", 0.169, 0.8326, 0.0022], ["Ga", 0.0007, 0.0002, 1.0], ["Ga", 0.1691, 0.3324, 0.0015], ["Ga", 0.3361, 0.6665, 0.9998], ["Ga", 0.3338, 0.1625, 0.0007], ["Ga", 0.4979, 0.4948, 0.9982], ["Ga", 0.6673, 0.8343, 0.0004], ["Ga", 0.5002, 0.0017, 0.0001], ["Ga", 0.6678, 0.3356, 0.999], ["Ga", 0.8369, 0.6708, 0.9964], ["Ga", 0.8363, 0.1673, 0.0013], ["N", 0.1697, 0.6651, 0.0139], ["N", 0.335, 0.9988, 0.0149], ["N", 0.1673, 0.165, 0.014], ["N", 0.3352, 0.5003, 0.0135], ["N", 0.5004, 0.8342, 0.0137], ["N", 0.4998, 0.3302, 0.014], ["N", 0.6676, 0.6653, 0.0119], ["N", 0.8339, 0.9999, 0.0142], ["N", 0.6688, 0.1679, 0.0132], ["N", 0.8372, 0.5045, 0.0122], ["N", 0.0, 0.8337, 0.0132], ["N", 0.0026, 0.3376, 0.013], ["Ga", 0.167, 0.6657, 0.0558], ["Ga", 0.3339, 0.0002, 0.0563], ["Ga", 0.1668, 0.1661, 0.0559], ["Ga", 0.3344, 0.5004, 0.0556], ["Ga", 0.4999, 0.8334, 0.0557], ["Ga", 0.5002, 0.3331, 0.0555], ["Ga", 0.6671, 0.6659, 0.0547], ["Ga", 0.8334, 0.9998, 0.056], ["Ga", 0.6667, 0.1672, 0.0555], ["Ga", 0.8342, 0.5011, 0.0547], ["Ga", 0.999, 0.8328, 0.0555], ["Ga", 0.0005, 0.3348, 0.0555], ["N", 0.0, 0.5, 0.0695], ["N", 0.1667, 0.8333, 0.0695], ["N", 0.0, 0.0, 0.0695], ["N", 0.1667, 0.3333, 0.0695], ["N", 0.3333, 0.6667, 0.0695], ["N", 0.3333, 0.1667, 0.0695], ["N", 0.5, 0.5, 0.0695], ["N", 0.6667, 0.8333, 0.0695], ["N", 0.5, 0.0, 0.0695], ["N", 0.6667, 0.3333, 0.0695], ["N", 0.8333, 0.6667, 0.0695], ["N", 0.8333, 0.1667, 0.0695], ["Ga", 0.0, 0.5, 0.1115], ["Ga", 0.1667, 0.8333, 0.1115], ["Ga", 0.0, 0.0, 0.1115], ["Ga", 0.1667, 0.3333, 0.1115], ["Ga", 0.3333, 0.6667, 0.1115], ["Ga", 0.3333, 0.1667, 0.1115], ["Ga", 0.5, 0.5, 0.1115], ["Ga", 0.6667, 0.8333, 0.1115], ["Ga", 0.5, 0.0, 0.1115], ["Ga", 0.6667, 0.3333, 0.1115], ["Ga", 0.8333, 0.6667, 0.1115], ["Ga", 0.8333, 0.1667, 0.1115], ["N", 0.1667, 0.6667, 0.1252], ["N", 0.3333, 1.0, 0.1252], ["N", 0.1667, 0.1667, 0.1252], ["N", 0.3333, 0.5, 0.1252], ["N", 0.5, 0.8333, 0.1252], ["N", 0.5, 0.3333, 0.1252], ["N", 0.6667, 0.6667, 0.1252], ["N", 0.8333, 1.0, 0.1252], ["N", 0.6667, 0.1667, 0.1252], ["N", 0.8333, 0.5, 0.1252], ["N", 0.0, 0.8333, 0.1252], ["N", 1.0, 0.3333, 0.1252], ["Ga", 0.1667, 0.6667, 0.1673], ["Ga", 0.3333, 1.0, 0.1673], ["Ga", 0.1667, 0.1667, 0.1673], ["Ga", 0.3333, 0.5, 0.1673], ["Ga", 0.5, 0.8333, 0.1673], ["Ga", 0.5, 0.3333, 0.1673], ["Ga", 0.6667, 0.6667, 0.1673], ["Ga", 0.8333, 1.0, 0.1673], ["Ga", 0.6667, 0.1667, 0.1673], ["Ga", 0.8333, 0.5, 0.1673], ["Ga", 0.0, 0.8333, 0.1673], ["Ga", 1.0, 0.3333, 0.1673], ["N", 0.0, 0.5, 0.181], ["N", 0.1667, 0.8333, 0.181], ["N", 0.0, 0.0, 0.181], ["N", 0.1667, 0.3333, 0.181], ["N", 0.3333, 0.6667, 0.181], ["N", 0.3333, 0.1667, 0.181], ["N", 0.5, 0.5, 0.181], ["N", 0.6667, 0.8333, 0.181], ["N", 0.5, 0.0, 0.181], ["N", 0.6667, 0.3333, 0.181], ["N", 0.8333, 0.6667, 0.181], ["N", 0.8333, 0.1667, 0.181], ["Ga", 0.0, 0.5, 0.223], ["Ga", 0.1667, 0.8333, 0.223], ["Ga", 0.0, 0.0, 0.223], ["Ga", 0.1667, 0.3333, 0.223], ["Ga", 0.3333, 0.6667, 0.223], ["Ga", 0.3333, 0.1667, 0.223], ["Ga", 0.5, 0.5, 0.223], ["Ga", 0.6667, 0.8333, 0.223], ["Ga", 0.5, 0.0, 0.223], ["Ga", 0.6667, 0.3333, 0.223], ["Ga", 0.8333, 0.6667, 0.223], ["Ga", 0.8333, 0.1667, 0.223], ["N", 0.1667, 0.6667, 0.2367], ["N", 0.3333, 1.0, 0.2367], ["N", 0.1667, 0.1667, 0.2367], ["N", 0.3333, 0.5, 0.2367], ["N", 0.5, 0.8333, 0.2367], ["N", 0.5, 0.3333, 0.2367], ["N", 0.6667, 0.6667, 0.2367], ["N", 0.8333, 1.0, 0.2367], ["N", 0.6667, 0.1667, 0.2367], ["N", 0.8333, 0.5, 0.2367], ["N", 0.0, 0.8333, 0.2367], ["N", 1.0, 0.3333, 0.2367], ["H", 0.3333, 1.0, 0.2586], ["H", 0.1667, 0.1667, 0.2586], ["H", 0.3333, 0.5, 0.2586], ["H", 0.5, 0.8333, 0.2586], ["H", 0.6667, 0.6667, 0.2586], ["H", 0.6667, 0.1667, 0.2586], ["H", 0.8333, 0.5, 0.2586], ["H", 0.0, 0.8333, 0.2586], ["H", 1.0, 0.3333, 0.2586], ["N", 0.8178, 0.5759, 0.7678], ["Ta", 0.6328, 0.4184, 0.7709], ["Mg", 0.6454, 0.5322, 0.7012], ["O", 0.3411, 0.6927, 0.6401], ["Mg", 0.4387, 0.5554, 0.7339], ["Mg", 0.3259, 0.3021, 0.9412], ["O", 0.8361, 0.1745, 0.6412], ["N", 0.2308, 0.4266, 0.7501], ["O", 0.5307, 0.2624, 0.8049], ["Mg", 0.3311, 0.9766, 0.8408], ["Ta", 0.6673, 0.2053, 0.8342], ["O", 0.4172, 0.6615, 0.8603], ["O", 0.6575, 0.8493, 0.9604], ["O", 0.5353, 0.3406, 0.6894], ["N", 0.495, 0.0018, 0.9581], ["N", 0.8161, 0.3733, 0.8011], ["O", 0.8257, 0.2073, 0.8493], ["O", 0.5118, 0.0297, 0.6413], ["O", 0.4862, 0.4604, 0.9599], ["Ta", 0.0097, 0.6843, 0.937], ["Mg", 0.8008, 0.8411, 0.934], ["O", 0.7544, 0.9373, 0.8528], ["Ta", 0.0714, 0.0186, 0.8853], ["Mg", 0.5028, 0.6422, 0.8181], ["O", 0.0454, 0.3359, 0.9144], ["O", 0.5833, 0.7646, 0.7443], ["N", 0.9901, 0.4987, 0.6422], ["Ta", 0.5099, 0.5583, 0.8892], ["Ta", 0.5353, 0.4045, 0.8358], ["O", 0.3327, 0.4715, 0.9087], ["Ta", 0.1845, 0.3307, 0.7872], ["N", 0.6287, 0.6048, 0.8504], ["O", 0.2207, 0.1865, 0.7878], ["N", 0.9082, 0.8345, 0.8791], ["Mg", 0.197, 0.4964, 0.9395], ["N", 0.0624, 0.7749, 0.7818], ["Ta", 0.9649, 0.7111, 0.7427], ["O", 0.1682, 0.322, 0.9612], ["O", 0.1733, 0.8286, 0.9627], ["O", 0.4047, 0.1197, 0.9082], ["Mg", 0.989, 0.6571, 0.665], ["O", 0.1541, 0.8276, 0.6393], ["Ta", 0.3178, 0.8158, 0.7156], ["Ta", 0.1248, 0.49, 0.7271], ["Mg", 0.0691, 0.7631, 0.8714], ["N", 0.9559, 0.5928, 0.9001], ["O", 0.9499, 0.9413, 0.8182], ["Mg", 0.5807, 0.2525, 0.892], ["O", 0.1632, 0.1719, 0.9145], ["O", 0.9234, 0.3679, 0.747], ["N", 0.941, 0.8709, 0.7382], ["O", 0.3034, 0.9712, 0.799], ["O", 0.1229, 0.5975, 0.8064], ["O", 0.8825, 0.5802, 0.7081], ["N", 0.847, 0.6784, 0.9537], ["Ta", 0.7873, 0.8961, 0.7276], ["Ta", 0.4393, 0.6901, 0.6742], ["O", 0.0392, 0.5435, 0.9573], ["Mg", 0.4365, 0.8558, 0.8777], ["O", 0.2468, 0.7712, 0.8539], ["N", 0.1466, 0.6748, 0.7422], ["O", 0.1816, 0.9822, 0.8602], ["Mg", 0.1798, 0.3324, 0.8831], ["Mg", 0.4804, 0.1013, 0.7762], ["O", 0.3856, 0.3609, 0.8599], ["N", 0.6492, 0.8197, 0.6451], ["O", 0.9956, 0.9814, 0.6443], ["Mg", 0.7451, 0.066, 0.8838], ["Ta", 0.8317, 0.2422, 0.7771], ["O", 0.1558, 0.3463, 0.6413], ["O", 0.2879, 0.4764, 0.8155], ["Mg", 0.922, 0.1076, 0.8318], ["O", 0.3356, 0.831, 0.9162], ["Mg", 0.1688, 0.9897, 0.6618], ["N", 0.4855, 0.8673, 0.6894], ["Mg", 0.7974, 0.3441, 0.7134], ["Mg", 0.9303, 0.3919, 0.8921], ["O", 0.0645, 0.1544, 0.8617], ["Mg", 0.6607, 0.4929, 0.9435], ["Ta", 0.241, 0.6027, 0.8397], ["O", 0.4887, 0.5689, 0.6916], ["O", 0.9782, 0.0107, 0.9606], ["Ta", 0.8123, 0.8103, 0.8435], ["N", 0.4109, 0.9102, 0.7527], ["O", 0.8521, 0.1783, 0.9606], ["O", 0.6434, 0.0824, 0.7948], ["O", 0.671, 0.1964, 0.6857], ["N", 0.826, 0.9947, 0.6924], ["N", 0.9871, 0.2366, 0.7941], ["N", 0.0021, 0.3715, 0.6968], ["Mg", 0.3347, 0.8682, 0.6558], ["O", 0.3146, 0.1304, 0.961], ["O", 0.5424, 0.4923, 0.7982], ["Ta", 0.9956, 0.1685, 0.9384], ["O", 0.3449, 0.1475, 0.6444], ["O", 0.8869, 0.0352, 0.9099], ["O", 0.3527, 0.6682, 0.959], ["O", 0.7418, 0.2332, 0.904], ["O", 0.1219, 0.8865, 0.9151], ["O", 0.6658, 0.8096, 0.8012], ["Ta", 0.5792, 0.8755, 0.7775], ["Ta", 0.2584, 0.7908, 0.7803], ["N", 0.6649, 0.3617, 0.8546], ["N", 0.4002, 0.7556, 0.7995], ["Ta", 0.5402, 0.2228, 0.6637], ["O", 0.5905, 0.9188, 0.9061], ["O", 0.6537, 0.3528, 0.6374], ["N", 0.2258, 0.8858, 0.6931], ["O", 0.6361, 0.2647, 0.7516], ["O", 0.5597, 0.4724, 0.741], ["O", 0.8445, 0.6958, 0.6455], ["Ta", 0.3119, 0.9852, 0.9355], ["Mg", 0.7856, 0.5605, 0.8753], ["O", 0.5999, 0.4536, 0.9025], ["Ta", 0.996, 0.3435, 0.6572], ["Ta", 0.4976, 0.8451, 0.9409], ["Mg", 0.6927, 0.1894, 0.9441], ["O", 0.7489, 0.7357, 0.6982], ["O", 0.1143, 0.4645, 0.8627], ["Ta", 0.9392, 0.5906, 0.8036], ["Ta", 0.8138, 0.852, 0.6646], ["Mg", 0.1136, 0.9784, 0.7955], ["N", 0.9029, 0.6598, 0.8365], ["Mg", 0.673, 0.031, 0.6691], ["N", 0.2767, 0.6168, 0.701], ["N", 0.527, 0.0524, 0.8545], ["O", 0.6763, 0.3396, 0.9598], ["O", 0.7605, 0.0247, 0.7544], ["O", 0.6254, 0.7048, 0.9111]]}, "structure_after_r2scan": {"lattice_angstrom": [[9.567, 5.524, 0.0], [-9.567, 5.524, 0.0], [0.0, 0.0, 46.584]], "sites_fractional": [["Ga", 0.9978, 0.4992, 0.6027], ["Ga", 0.1591, 0.8277, 0.6026], ["Ga", 0.998, 0.9967, 0.6042], ["Ga", 0.1654, 0.3323, 0.6029], ["Ga", 0.3322, 0.6698, 0.601], ["Ga", 0.3327, 0.1621, 0.6041], ["Ga", 0.4996, 0.4983, 0.5952], ["Ga", 0.6606, 0.8311, 0.6042], ["Ga", 0.5032, 0.0036, 0.602], ["Ga", 0.6683, 0.3337, 0.6013], ["Ga", 0.8328, 0.6667, 0.605], ["Ga", 0.8323, 0.1651, 0.602], ["N", 0.1643, 0.665, 0.588], ["N", 0.3308, 0.9962, 0.5889], ["N", 0.1662, 0.1645, 0.5903], ["N", 0.3325, 0.5004, 0.5888], ["N", 0.5008, 0.8355, 0.588], ["N", 0.4962, 0.3293, 0.5883], ["N", 0.6668, 0.6663, 0.5891], ["N", 0.8316, 0.9963, 0.5896], ["N", 0.6684, 0.168, 0.5878], ["N", 0.8313, 0.5026, 0.5887], ["N", 0.9958, 0.8315, 0.5887], ["N", 0.9995, 0.3317, 0.5881], ["Ga", 0.1658, 0.6668, 0.5466], ["Ga", 0.3328, 0.9989, 0.5471], ["Ga", 0.1663, 0.1657, 0.5476], ["Ga", 0.3313, 0.5, 0.5459], ["Ga", 0.501, 0.8344, 0.5466], ["Ga", 0.4992, 0.3307, 0.5459], ["Ga", 0.6696, 0.6691, 0.5464], ["Ga", 0.8336, 0.9997, 0.5474], ["Ga", 0.6672, 0.1665, 0.5463], ["Ga", 0.8337, 0.5014, 0.547], ["Ga", 0.9995, 0.8332, 0.5471], ["Ga", 0.9995, 0.3332, 0.5467], ["N", 0.0, 0.5, 0.5328], ["N", 0.1667, 0.8333, 0.5328], ["N", 0.0, 0.0, 0.5328], ["N", 0.1667, 0.3333, 0.5328], ["N", 0.3333, 0.6667, 0.5328], ["N", 0.3333, 0.1667, 0.5328], ["N", 0.5, 0.5, 0.5328], ["N", 0.6667, 0.8333, 0.5328], ["N", 0.5, 0.0, 0.5328], ["N", 0.6667, 0.3333, 0.5328], ["N", 0.8333, 0.6667, 0.5328], ["N", 0.8333, 0.1667, 0.5328], ["Ga", 0.0, 0.5, 0.4908], ["Ga", 0.1667, 0.8333, 0.4908], ["Ga", 0.0, 0.0, 0.4908], ["Ga", 0.1667, 0.3333, 0.4908], ["Ga", 0.3333, 0.6667, 0.4908], ["Ga", 0.3333, 0.1667, 0.4908], ["Ga", 0.5, 0.5, 0.4908], ["Ga", 0.6667, 0.8333, 0.4908], ["Ga", 0.5, 0.0, 0.4908], ["Ga", 0.6667, 0.3333, 0.4908], ["Ga", 0.8333, 0.6667, 0.4908], ["Ga", 0.8333, 0.1667, 0.4908], ["N", 0.1667, 0.6667, 0.4771], ["N", 0.3333, 1.0, 0.4771], ["N", 0.1667, 0.1667, 0.4771], ["N", 0.3333, 0.5, 0.4771], ["N", 0.5, 0.8333, 0.4771], ["N", 0.5, 0.3333, 0.4771], ["N", 0.6667, 0.6667, 0.4771], ["N", 0.8333, 1.0, 0.4771], ["N", 0.6667, 0.1667, 0.4771], ["N", 0.8333, 0.5, 0.4771], ["N", 0.0, 0.8333, 0.4771], ["N", 1.0, 0.3333, 0.4771], ["Ga", 0.1667, 0.6667, 0.435], ["Ga", 0.3333, 1.0, 0.435], ["Ga", 0.1667, 0.1667, 0.435], ["Ga", 0.3333, 0.5, 0.435], ["Ga", 0.5, 0.8333, 0.435], ["Ga", 0.5, 0.3333, 0.435], ["Ga", 0.6667, 0.6667, 0.435], ["Ga", 0.8333, 1.0, 0.435], ["Ga", 0.6667, 0.1667, 0.435], ["Ga", 0.8333, 0.5, 0.435], ["Ga", 0.0, 0.8333, 0.435], ["Ga", 1.0, 0.3333, 0.435], ["N", 0.0, 0.5, 0.4213], ["N", 0.1667, 0.8333, 0.4213], ["N", 0.0, 0.0, 0.4213], ["N", 0.1667, 0.3333, 0.4213], ["N", 0.3333, 0.6667, 0.4213], ["N", 0.3333, 0.1667, 0.4213], ["N", 0.5, 0.5, 0.4213], ["N", 0.6667, 0.8333, 0.4213], ["N", 0.5, 0.0, 0.4213], ["N", 0.6667, 0.3333, 0.4213], ["N", 0.8333, 0.6667, 0.4213], ["N", 0.8333, 0.1667, 0.4213], ["Ga", 0.0, 0.5, 0.3793], ["Ga", 0.1667, 0.8333, 0.3793], ["Ga", 0.0, 0.0, 0.3793], ["Ga", 0.1667, 0.3333, 0.3793], ["Ga", 0.3333, 0.6667, 0.3793], ["Ga", 0.3333, 0.1667, 0.3793], ["Ga", 0.5, 0.5, 0.3793], ["Ga", 0.6667, 0.8333, 0.3793], ["Ga", 0.5, 0.0, 0.3793], ["Ga", 0.6667, 0.3333, 0.3793], ["Ga", 0.8333, 0.6667, 0.3793], ["Ga", 0.8333, 0.1667, 0.3793], ["N", 0.1667, 0.6667, 0.3655], ["N", 0.3333, 1.0, 0.3655], ["N", 0.1667, 0.1667, 0.3655], ["N", 0.3333, 0.5, 0.3655], ["N", 0.5, 0.8333, 0.3655], ["N", 0.5, 0.3333, 0.3655], ["N", 0.6667, 0.6667, 0.3655], ["N", 0.8333, 1.0, 0.3655], ["N", 0.6667, 0.1667, 0.3655], ["N", 0.8333, 0.5, 0.3655], ["N", 0.0, 0.8333, 0.3655], ["N", 1.0, 0.3333, 0.3655], ["H", 0.3333, 1.0, 0.3437], ["H", 0.1667, 0.1667, 0.3437], ["H", 0.3333, 0.5, 0.3437], ["H", 0.5, 0.8333, 0.3437], ["H", 0.6667, 0.6667, 0.3437], ["H", 0.6667, 0.1667, 0.3437], ["H", 0.8333, 0.5, 0.3437], ["H", 0.0, 0.8333, 0.3437], ["H", 1.0, 0.3333, 0.3437], ["Ga", 0.0029, 0.5058, 0.9981], ["Ga", 0.1683, 0.8335, 0.0022], ["Ga", 0.0004, 0.0017, 0.9999], ["Ga", 0.1682, 0.3331, 0.0013], ["Ga", 0.3356, 0.6671, 0.9999], ["Ga", 0.3333, 0.1629, 0.0006], ["Ga", 0.4968, 0.4948, 0.9986], ["Ga", 0.6672, 0.8356, 0.0004], ["Ga", 0.4991, 0.0015, 0.0001], ["Ga", 0.6671, 0.336, 0.9995], ["Ga", 0.8366, 0.6716, 0.9965], ["Ga", 0.8359, 0.1683, 0.0014], ["N", 0.1693, 0.6662, 0.014], ["N", 0.3345, 0.9993, 0.0149], ["N", 0.1674, 0.1662, 0.0141], ["N", 0.3345, 0.5008, 0.0137], ["N", 0.5001, 0.8345, 0.0139], ["N", 0.4989, 0.3303, 0.0142], ["N", 0.6671, 0.6662, 0.0119], ["N", 0.8336, 0.0009, 0.0144], ["N", 0.6679, 0.1677, 0.0134], ["N", 0.8369, 0.5054, 0.0125], ["N", 0.9998, 0.835, 0.0133], ["N", 0.0021, 0.3386, 0.0133], ["Ga", 0.167, 0.6659, 0.0557], ["Ga", 0.3339, 0.0003, 0.0562], ["Ga", 0.1668, 0.1663, 0.0558], ["Ga", 0.3342, 0.5005, 0.0555], ["Ga", 0.4998, 0.8335, 0.0556], ["Ga", 0.4999, 0.333, 0.0556], ["Ga", 0.6671, 0.6661, 0.0546], ["Ga", 0.8333, 1.0, 0.0559], ["Ga", 0.6665, 0.167, 0.0555], ["Ga", 0.8343, 0.5014, 0.0547], ["Ga", 0.9989, 0.8331, 0.0553], ["Ga", 0.0005, 0.335, 0.0555], ["N", 0.0, 0.5, 0.0695], ["N", 0.1667, 0.8333, 0.0695], ["N", 0.0, 0.0, 0.0695], ["N", 0.1667, 0.3333, 0.0695], ["N", 0.3333, 0.6667, 0.0695], ["N", 0.3333, 0.1667, 0.0695], ["N", 0.5, 0.5, 0.0695], ["N", 0.6667, 0.8333, 0.0695], ["N", 0.5, 0.0, 0.0695], ["N", 0.6667, 0.3333, 0.0695], ["N", 0.8333, 0.6667, 0.0695], ["N", 0.8333, 0.1667, 0.0695], ["Ga", 0.0, 0.5, 0.1115], ["Ga", 0.1667, 0.8333, 0.1115], ["Ga", 0.0, 0.0, 0.1115], ["Ga", 0.1667, 0.3333, 0.1115], ["Ga", 0.3333, 0.6667, 0.1115], ["Ga", 0.3333, 0.1667, 0.1115], ["Ga", 0.5, 0.5, 0.1115], ["Ga", 0.6667, 0.8333, 0.1115], ["Ga", 0.5, 0.0, 0.1115], ["Ga", 0.6667, 0.3333, 0.1115], ["Ga", 0.8333, 0.6667, 0.1115], ["Ga", 0.8333, 0.1667, 0.1115], ["N", 0.1667, 0.6667, 0.1252], ["N", 0.3333, 1.0, 0.1252], ["N", 0.1667, 0.1667, 0.1252], ["N", 0.3333, 0.5, 0.1252], ["N", 0.5, 0.8333, 0.1252], ["N", 0.5, 0.3333, 0.1252], ["N", 0.6667, 0.6667, 0.1252], ["N", 0.8333, 1.0, 0.1252], ["N", 0.6667, 0.1667, 0.1252], ["N", 0.8333, 0.5, 0.1252], ["N", 0.0, 0.8333, 0.1252], ["N", 1.0, 0.3333, 0.1252], ["Ga", 0.1667, 0.6667, 0.1673], ["Ga", 0.3333, 1.0, 0.1673], ["Ga", 0.1667, 0.1667, 0.1673], ["Ga", 0.3333, 0.5, 0.1673], ["Ga", 0.5, 0.8333, 0.1673], ["Ga", 0.5, 0.3333, 0.1673], ["Ga", 0.6667, 0.6667, 0.1673], ["Ga", 0.8333, 1.0, 0.1673], ["Ga", 0.6667, 0.1667, 0.1673], ["Ga", 0.8333, 0.5, 0.1673], ["Ga", 0.0, 0.8333, 0.1673], ["Ga", 1.0, 0.3333, 0.1673], ["N", 0.0, 0.5, 0.181], ["N", 0.1667, 0.8333, 0.181], ["N", 0.0, 0.0, 0.181], ["N", 0.1667, 0.3333, 0.181], ["N", 0.3333, 0.6667, 0.181], ["N", 0.3333, 0.1667, 0.181], ["N", 0.5, 0.5, 0.181], ["N", 0.6667, 0.8333, 0.181], ["N", 0.5, 0.0, 0.181], ["N", 0.6667, 0.3333, 0.181], ["N", 0.8333, 0.6667, 0.181], ["N", 0.8333, 0.1667, 0.181], ["Ga", 0.0, 0.5, 0.223], ["Ga", 0.1667, 0.8333, 0.223], ["Ga", 0.0, 0.0, 0.223], ["Ga", 0.1667, 0.3333, 0.223], ["Ga", 0.3333, 0.6667, 0.223], ["Ga", 0.3333, 0.1667, 0.223], ["Ga", 0.5, 0.5, 0.223], ["Ga", 0.6667, 0.8333, 0.223], ["Ga", 0.5, 0.0, 0.223], ["Ga", 0.6667, 0.3333, 0.223], ["Ga", 0.8333, 0.6667, 0.223], ["Ga", 0.8333, 0.1667, 0.223], ["N", 0.1667, 0.6667, 0.2367], ["N", 0.3333, 1.0, 0.2367], ["N", 0.1667, 0.1667, 0.2367], ["N", 0.3333, 0.5, 0.2367], ["N", 0.5, 0.8333, 0.2367], ["N", 0.5, 0.3333, 0.2367], ["N", 0.6667, 0.6667, 0.2367], ["N", 0.8333, 1.0, 0.2367], ["N", 0.6667, 0.1667, 0.2367], ["N", 0.8333, 0.5, 0.2367], ["N", 0.0, 0.8333, 0.2367], ["N", 1.0, 0.3333, 0.2367], ["H", 0.3333, 1.0, 0.2586], ["H", 0.1667, 0.1667, 0.2586], ["H", 0.3333, 0.5, 0.2586], ["H", 0.5, 0.8333, 0.2586], ["H", 0.6667, 0.6667, 0.2586], ["H", 0.6667, 0.1667, 0.2586], ["H", 0.8333, 0.5, 0.2586], ["H", 0.0, 0.8333, 0.2586], ["H", 1.0, 0.3333, 0.2586], ["N", 0.819, 0.5851, 0.7678], ["Ta", 0.6355, 0.4272, 0.7712], ["Mg", 0.6155, 0.5178, 0.7002], ["O", 0.347, 0.7001, 0.6398], ["Mg", 0.4343, 0.5534, 0.7363], ["Mg", 0.3228, 0.3026, 0.9408], ["O", 0.8388, 0.1693, 0.6419], ["N", 0.2253, 0.4484, 0.7491], ["O", 0.5355, 0.2711, 0.8044], ["Mg", 0.3316, 0.9804, 0.8405], ["Ta", 0.6671, 0.2082, 0.8349], ["O", 0.4146, 0.6621, 0.8609], ["O", 0.6564, 0.8525, 0.9608], ["O", 0.5309, 0.3253, 0.6913], ["N", 0.4921, 0.9998, 0.9585], ["N", 0.8232, 0.3903, 0.8034], ["O", 0.8274, 0.2167, 0.851], ["O", 0.513, 0.0189, 0.6416], ["O", 0.4834, 0.4579, 0.9605], ["Ta", 0.0068, 0.6851, 0.937], ["Mg", 0.796, 0.8436, 0.9323], ["O", 0.7544, 0.9444, 0.8538], ["Ta", 0.0713, 0.0223, 0.8847], ["Mg", 0.5026, 0.6476, 0.818], ["O", 0.0416, 0.3387, 0.9144], ["O", 0.5795, 0.7538, 0.7467], ["N", 0.9854, 0.4896, 0.6424], ["Ta", 0.5047, 0.5601, 0.8893], ["Ta", 0.5339, 0.4102, 0.8359], ["O", 0.3285, 0.47, 0.9092], ["Ta", 0.1793, 0.3414, 0.7855], ["N", 0.6277, 0.609, 0.8511], ["O", 0.2162, 0.1978, 0.786], ["N", 0.9051, 0.8405, 0.8801], ["Mg", 0.1942, 0.4978, 0.939], ["N", 0.067, 0.7877, 0.7822], ["Ta", 0.972, 0.72, 0.7431], ["O", 0.1659, 0.3242, 0.9613], ["O", 0.1707, 0.8299, 0.9628], ["O", 0.4036, 0.1229, 0.9086], ["Mg", 0.9764, 0.6415, 0.6645], ["O", 0.1478, 0.8206, 0.6424], ["Ta", 0.346, 0.8444, 0.7156], ["Ta", 0.1216, 0.5105, 0.7256], ["Mg", 0.0688, 0.7669, 0.8715], ["N", 0.9533, 0.5947, 0.9003], ["O", 0.9514, 0.95, 0.8188], ["Mg", 0.5782, 0.2588, 0.8923], ["O", 0.1581, 0.1712, 0.9148], ["O", 0.9301, 0.3959, 0.7477], ["N", 0.942, 0.8731, 0.7374], ["O", 0.3093, 0.9816, 0.7987], ["O", 0.1253, 0.6094, 0.8063], ["O", 0.9221, 0.6026, 0.7074], ["N", 0.8447, 0.6789, 0.9542], ["Ta", 0.7818, 0.8862, 0.7269], ["Ta", 0.4309, 0.685, 0.6754], ["O", 0.0355, 0.5458, 0.9578], ["Mg", 0.4361, 0.8584, 0.8775], ["O", 0.2478, 0.7761, 0.8544], ["N", 0.1656, 0.7055, 0.7417], ["O", 0.1815, 0.9854, 0.8599], ["Mg", 0.1766, 0.3366, 0.8827], ["Mg", 0.4905, 0.11, 0.7763], ["O", 0.3852, 0.3641, 0.8607], ["N", 0.6497, 0.8152, 0.6448], ["O", 0.9944, 0.9732, 0.6446], ["Mg", 0.7423, 0.0714, 0.8842], ["Ta", 0.8341, 0.2671, 0.7778], ["O", 0.1595, 0.3463, 0.6421], ["O", 0.285, 0.479, 0.8148], ["Mg", 0.9213, 0.1155, 0.8317], ["O", 0.3318, 0.8288, 0.9166], ["Mg", 0.1753, 0.9952, 0.6629], ["N", 0.5081, 0.8612, 0.6931], ["Mg", 0.7956, 0.3311, 0.7135], ["Mg", 0.9261, 0.3916, 0.8908], ["O", 0.0624, 0.1592, 0.8619], ["Mg", 0.6585, 0.4924, 0.9437], ["Ta", 0.2412, 0.6082, 0.8393], ["O", 0.4605, 0.5507, 0.6933], ["O", 0.9773, 0.0158, 0.961], ["Ta", 0.8106, 0.8181, 0.8434], ["N", 0.4306, 0.9226, 0.7542], ["O", 0.8506, 0.1823, 0.9612], ["O", 0.6552, 0.097, 0.7954], ["O", 0.6634, 0.1783, 0.6878], ["N", 0.8281, 0.9849, 0.6918], ["N", 0.9853, 0.2489, 0.7944], ["N", 0.9972, 0.3686, 0.6974], ["Mg", 0.3336, 0.8648, 0.6552], ["O", 0.3123, 0.1293, 0.9612], ["O", 0.5468, 0.502, 0.7982], ["Ta", 0.9919, 0.1709, 0.9381], ["O", 0.341, 0.1451, 0.6435], ["O", 0.8784, 0.0387, 0.9105], ["O", 0.3504, 0.668, 0.9594], ["O", 0.7374, 0.2376, 0.9045], ["O", 0.1213, 0.8888, 0.915], ["O", 0.6684, 0.8162, 0.8033], ["Ta", 0.5851, 0.8794, 0.7771], ["Ta", 0.2654, 0.8016, 0.7802], ["N", 0.6605, 0.3647, 0.8547], ["N", 0.4012, 0.761, 0.8003], ["Ta", 0.5232, 0.1954, 0.6669], ["O", 0.5881, 0.9245, 0.9063], ["O", 0.638, 0.3226, 0.6396], ["N", 0.305, 0.9582, 0.6921], ["O", 0.6525, 0.2747, 0.7529], ["O", 0.5523, 0.4661, 0.7411], ["O", 0.8369, 0.6834, 0.6451], ["Ta", 0.3096, 0.9851, 0.9352], ["Mg", 0.7835, 0.5647, 0.8748], ["O", 0.5982, 0.459, 0.903], ["Ta", 0.9971, 0.3393, 0.6578], ["Ta", 0.4957, 0.8439, 0.9405], ["Mg", 0.6892, 0.1903, 0.9441], ["O", 0.7346, 0.7219, 0.6979], ["O", 0.115, 0.4691, 0.8624], ["Ta", 0.9444, 0.6073, 0.804], ["Ta", 0.8111, 0.8422, 0.6642], ["Mg", 0.115, 0.9897, 0.7951], ["N", 0.9042, 0.6701, 0.8371], ["Mg", 0.6775, 0.0234, 0.6689], ["N", 0.2623, 0.636, 0.6972], ["N", 0.5276, 0.0552, 0.8548], ["O", 0.6743, 0.3402, 0.9607], ["O", 0.7561, 0.0122, 0.7535], ["O", 0.6124, 0.706, 0.9123]]}, "definitions": "The barrier for holes is the channel's valence edge less the insulator's, and that for electrons is the insulator's conduction edge less the channel's. By our own rule, the glass's valence edge passes over one filled level for every 20 anions, which in oxides usually puts it 0.2 to 0.7 eV under the highest, and with nitrogen can put it further. Its conduction edge passes over up to as many empty levels that are spread over fewer than ten atoms.", "run_times": ["r²SCAN and HSE06 on the channel's crystal (4 atoms): 11 s on 16 vCPUs (Intel Xeon).", "melt, quench and vibrations of the glass with PET-MAD, 6 runs (111 atoms): 2,278 to 2,385 s each on 4 vCPUs (AMD EPYC).", "r²SCAN relaxation of the glass in the DFT code, 6 runs (111 atoms): 126 to 722 s each on 16 vCPUs (AMD EPYC, Intel Xeon).", "levels of the glass in the DFT code, once with HSE06 and twice with dielectric-dependent PBE0, 6 runs (111 atoms): 217 to 468 s each on 16 vCPUs (AMD EPYC, Intel Xeon).", "melt and quench of the insulator on the channel with PET-MAD, 10 runs (297 atoms): 1,344 to 1,800 s each on 16 vCPUs (AMD EPYC, Intel Xeon).", "r²SCAN relaxation of the stack in the DFT code, 10 runs (387 atoms): 414 to 1,627 s each on 16 vCPUs (AMD EPYC, Intel Xeon)."]}